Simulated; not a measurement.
{"formula": "Cs2AmO4", "space_group": "I4/mmm", "property": "magnetic ordering temperature, exchange couplings and magnons", "method": {"name": "r²SCAN fit to collinear orders' energies, with a classical Monte Carlo", "program": "The DFT code and UppASD 6.0.2", "known_error": "Our tests had too few crystals with such spins to give its error."}, "notes": ["The couplings are from the energies of collinear orders, with the relaxed crystal held. 14 runs were made, in cells of up to 28 atoms. The k-meshes have 36 to 80 points.", "The Curie–Weiss temperature is much rougher than an ordering temperature, and can have the wrong sign where couplings compete.", "With the same couplings, quantum spins S would have mean-field and Curie–Weiss temperatures (S + 1)/S times as large as these classical ones.", "The remaining notes are on the crystal's structure and ground state.", "Rough estimates, from structures that learned potentials relaxed, put some other structures of this formula higher, and DFT didn't calculate them.", "Nearly all the compounds of Am from which the hull is built are copies of like elements' compounds, so a missing competing phase is likelier than usual.", "A partly filled 5f shell has several states in r²SCAN, and a calculation can end in one that is up to 0.1 eV per atom above the lowest, with another gap and another ranking of the magnetic orders. In our tests against measurement, r²SCAN bound trivalent americium too weakly, by about 0.8 eV for each Am atom, and tetravalent by 0.4. So it can make americium divalent where it really isn't.", "r²SCAN puts the filled 5f levels of americium too high and the empty ones too low, so the real gap may be much wider than r²SCAN's, as it was by 1.5 to 2 eV in our tests of three dioxides.", "r²SCAN can choose the wrong magnetic order, or give one to a crystal that really has none."], "caution": "Some of these results are doubtful; see the notes after them.", "structure": {"cell": {"a": 4.406, "c": 14.743}, "sites": [["Cs", "4e", 0, 0, 0.3496], ["Am", "2a", 0, 0, 0], ["O", "4c", 0, 0.5, 0], ["O", "4e", 0, 0, 0.1269]], "relaxed_in": "r²SCAN", "starting_structure": "a guess, made by putting other elements into another crystal's structure, with its cell estimated from like compounds, by learned potentials and a fit to DFT's volumes"}, "values": {"neel_temperature_K": null}, "ground_state": {"method": "r²SCAN", "program": "dft", "energy_above_hull_meV_per_atom": 0, "magnetic_order": "antiferromagnetic"}, "notes_on_the_results": {"notes": ["The fit is too poor for any of the figures below to be given as a value. Such a misfit comes from couplings of more than two spins, from orbitals that are filled differently in different orders, or from longer couplings than could be fitted.", "They are fitted to E = −Σ J e·e over pairs of unit vectors, so a positive J favours parallel spins. There are 4 couplings, out to 8.8 Å, which take in those of longer bonds. Of the couplings, 3 are too small to tell from none, and taken as none. The fit misses the energies by 12 meV per spin, where those energies span 31 meV per spin. The spins are Am 3.0 μB, by the orders' net moments. Spin–orbit coupling is left out, and the functional describes the f moments of Am badly, so what follows may be far from the truth.", "The chief couplings in meV, each with the first atom's number of such neighbours: Am–Am +1.39 (4 at 8.81 Å).", "All of one atom's couplings add up to: Am +5.55 meV.", "In the model this order is stable against every small turn, so no spiral, canting or other order lies lower.", "In a classical Monte Carlo (UppASD) it orders at 10 K, against 21 K in mean field. In one direction its order has next to no stiffness, since its layers or chains are hardly coupled or since couplings cancel, and a lone layer or chain of such spins never quite orders. So the Monte Carlo's figure is only an estimate: the temperature at which the order spreads across the finite sample that was simulated, or across one of its layers. Whether and where the real crystal orders would depend on its anisotropy and on quantum fluctuations, which are left out. The Curie–Weiss temperature is +21 K for these classical spins.", "Magnons, by UppASD's linear spin-wave theory without anisotropy: their band is 7.3 meV wide, and the long waves depend too much on distant couplings to be settled.", "The remaining notes are on the crystal's structure and ground state.", "The ground state's moments on americium are the spins alone, without the orbital moments that spin–orbit coupling brings. The real moments on americium, and their order, may be quite different, or they may vanish."]}, "run_times": {"this_property": ["r²SCAN single point, 10 runs (spin-polarised): from 17 s (14 atoms, 80 k-points) to 4.3 min (28 atoms, 45 k-points) on 16 vCPUs, summing to 16 min.", "r²SCAN single point, 4 runs (14 atoms, 64 k-points, spin-polarised): 23 s to 4.7 min each on 4 vCPUs (Intel Xeon), summing to 6.8 min.", "UppASD, classical Heisenberg Monte Carlo temperature scan with the model's ground state and spin waves (2 spins and 4 couplings per cell, supercells of some thousands of spins): 30 s on 16 vCPUs (Intel Xeon).", "Together these used 4.7 vCPU-hours."]}}